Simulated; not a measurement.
{"formula": "SrAu2F8", "space_group": "I-4", "property": "band gap under pressure", "method": {"name": "r²SCAN, from cells of slightly less and more volume with the shape and atoms relaxed, at 0 K", "program": "dft", "known_error": "In our tests of r²SCAN on nine mostly stiff crystals without moments, the gap's dE/d ln V was on average 1.0 eV from the measured one and its dE/dP 7 meV per GPa, though a soft crystal's error per GPa can be many times that."}, "notes": ["The slopes leave out spin–orbit coupling, which can change them.", "The remaining notes are on the crystal's structure and ground state.", "In our tests on compounds of Rh, Ir, Pd, Pt or Au with oxygen or a halogen, the gap in r²SCAN was typically 30 to 50% narrower than HSE06's, which may itself be too wide.", "With spin–orbit coupling a gap in r²SCAN is usually too narrow, so it needn't be nearer the real one than the gap without."], "caution": "Some of these results are doubtful; see the notes after them.", "values": {"gap_slope_with_pressure_meV_per_GPa": 9.0, "gap_slope_with_log_volume_eV": -0.25, "least_direct_gap_slope_with_log_volume_eV": -0.25, "hydrostatic_bulk_modulus_GPa": 27.2}, "structure": {"cell": {"a": 9.549, "c": 7.326}, "sites": [["Sr", "2a", 0, 0, 0], ["Sr", "2c", 0, 0.5, 0.25], ["Au", "8g", 0.1651, 0.225, 0.6226], ["F", "8g", 0.0142, 0.8347, 0.7173], ["F", "8g", 0.0509, 0.7604, 0.2828], ["F", "8g", 0.1005, 0.5904, 0.9618], ["F", "8g", 0.1532, 0.2247, 0.0252]], "relaxed_in": "r²SCAN", "starting_structure": "a calculated one from the Open Quantum Materials Database"}, "ground_state": {"method": "r²SCAN", "program": "dft", "energy_above_hull_meV_per_atom": 0, "band_gap_eV": 3.04, "band_gap_with_spin_orbit_eV": 2.83, "magnetic_order": "none"}, "notes_on_the_results": {"notes": ["With 2% less and more volume (steps of 0.02 in ln V), and the shape and atoms relaxed, the pressure changes by +0.59 and −0.50 GPa, which is a bulk modulus of 27.2 GPa. Each 1% of volume changes a by 0.23% and c by 0.54%.", "The r²SCAN gap changes by +4 meV when squeezed and by −6 meV when stretched, so dE/d ln V is −0.25 eV and dE/dP is 9.0 meV per GPa.", "The gap stays direct, so the least direct gap has nearly the same slope.", "A slope of under 1 eV in the volume is within the method's error, so even its sign is unsure.", "The remaining notes are on the crystal's structure and ground state.", "Learned potentials relaxed some other structures of this formula and put them higher, and DFT didn't calculate them, so one may still be lower."]}, "run_times": {"this_property": ["r²SCAN relaxation in a fixed cell, 7 runs (22 atoms, 108 k-points): from 12 s (2 steps) to 60 s (5 steps) on 16 vCPUs, summing to 3.6 min.", "r²SCAN single point with band energies, 3 runs (22 atoms): from 32 s (3×3×3 k-mesh, bands at 16 k-points) to 35 s (32 k-points, bands at 16 k-points) on 4 vCPUs (Intel Xeon), summing to 1.7 min.", "Together these used 64 vCPU-minutes."]}}